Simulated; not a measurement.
{"formula": "BaNiAgP", "space_group": "P4/nmm", "property": "Bader charges", "method": {"name": "r²SCAN, with Bader's analysis of the density", "program": "our DFT code", "known_error": "In our tests on over 100 crystals, our DFT code's and VASP's mean charges of an element differed by 0.01 e in the median, and by about 0.3 e at most, in perchlorates, where our DFT code's match a calculation with all the electrons."}, "notes": ["A Bader charge is not an oxidation state: in a salt it's usually smaller, and in an alloy it also counts how the atoms share the space.", "Our own script averages the atoms' charges, and gives any maximum of the density on a bond between two like atoms of a non-metal or metalloid to those atoms.", "Electrons between the atoms, as in an electride, count as an atom's unless the density has a maximum there."], "structure": {"origin_choice": 2, "cell": {"a": 3.912, "c": 11.598}, "sites": [["Ba", "2c", 0.25, 0.25, 0.2428], ["Ni", "2a", 0.75, 0.25, 0], ["Ag", "2b", 0.75, 0.25, 0.5], ["P", "2c", 0.25, 0.25, 0.9034]], "relaxed_in": "r²SCAN", "starting_structure": "a calculated one from the Alexandria database"}, "values": {"mean_charges_e": {"Ba": 1.22, "Ni": 0.1, "Ag": -0.39, "P": -0.93}, "mean_basin_volumes_Å3": {"Ba": 27.5, "Ni": 12.1, "Ag": 27.1, "P": 22.0}}, "ground_state": {"method": "r²SCAN", "program": "our DFT code", "energy_above_hull_meV_per_atom": 126, "magnetic_order": "none"}, "run_times": {"this_property": ["Our DFT code, r²SCAN single point with Bader charges (8 atoms, 486 k-points): 21 s on 4 vCPUs (AMD EPYC)."]}}